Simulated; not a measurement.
{"formula": "CuTi(PO4)2", "space_group": "P2_1/m", "property": "surface energy and band edges", "of": {"face": "(1 0 -1)", "termination": "2 O, with O at 0.22 Å beneath it as cut"}, "method": {"name": "r²SCAN on a slab, with HSE06 for the band edges that are marked so", "program": "dft", "known_error": "Magnets with a gap are untested, and on ten faces of other crystals ionisation energies were on average 0.8 eV too low in r²SCAN and 0.4 eV off in HSE06, and up to 1.7 and 1.1 too low."}, "notes": ["The slab was started in the crystal's magnetic order, and no other was tried at the face.", "The band edges are the crystal's own, and leave out the face's states in the gap.", "The moments are sizes, for each element's outermost atoms, however deep those lie. Each is within a sphere whose radius is about 0.4 of its atom's shortest bond, so a change in that bond at the face changes the value by that alone.", "The cut breaks 3.1 Ti–O (1.90 Å) bonds per nm², besides 6.3 Cu–O (2.56 Å) contacts, for the two new faces together.", "The slab's atoms weren't shaken in DFT, so any distortion that orders the orbitals at the face may have been missed. In our tests with a U on six faces whose ions have a choice of orbitals, shaking lowered two surface energies, by 12 and 23%.", "The slab is bare and stoichiometric. A learned potential (PET-OMat) chose its cut and starting positions, from which r²SCAN relaxed it, with its middle held. A reconstruction may have been missed.", "The remaining notes are on the crystal's structure and ground state.", "r²SCAN can choose the wrong magnetic order, or give one to a crystal that really has none."], "caution": "Some of these results are doubtful; see the notes after them.", "structure": {"cell": {"a": 4.882, "b": 5.909, "c": 9.766, "beta": 91.17}, "sites": [["Cu", "2e", 0.0968, 0.25, 0.2125], ["Ti", "2e", 0.4546, 0.25, 0.7222], ["P", "2e", 0.5801, 0.25, 0.4013], ["P", "2e", 0.8915, 0.25, 0.9039], ["O", "2e", 0.191, 0.25, 0.8632], ["O", "2e", 0.271, 0.25, 0.3839], ["O", "2e", 0.6496, 0.25, 0.5563], ["O", "2e", 0.8624, 0.25, 0.0564], ["O", "4f", 0.2706, 0.5541, 0.1687], ["O", "4f", 0.2881, 0.5393, 0.6661]], "relaxed_in": "r²SCAN", "starting_structure": "a calculated one from the Materials Project", "slab": {"atoms": 240, "thickness_A": 22.0, "surface_cell": {"a": 11.82, "b": 12.34, "gamma": 118.6}}}, "values": {"surface_energy_J_per_m2": 0.53, "ionisation_energy_eV": 7.68, "electron_affinity_eV": 6.05, "ionisation_energy_hse06_eV": 9.04, "electron_affinity_hse06_eV": 4.97, "gap_at_face_eV": 1.45, "filled_surface_states_above_valence_top_eV": 0.18, "tensile_surface_stress_averaged_over_directions_N_per_m": 0.1, "outer_atoms_move_out_from_slab_middle_A": {"O": -0.06}, "moment_within_spheres_of_topmost_atoms_μB": {"Cu": 0.69}, "their_moment_within_spheres_in_the_crystal_μB": {"Cu": 0.7}}, "ground_state": {"method": "r²SCAN", "program": "dft", "energy_above_hull_meV_per_atom": 25, "magnetic_order": "antiferromagnetic"}, "notes_on_the_results": {"notes": ["The surface stress isn't converged with thickness: a thinner slab gives -0.1 N/m.", "The remaining notes are on the crystal's structure and ground state.", "Learned potentials relaxed some other structures of this formula and put them higher, and DFT didn't calculate them, so one may still be lower.", "Without a U, the gap in r²SCAN of a compound with moments on an open d shell can be several times too narrow."]}, "run_times": {"this_property": ["The learned potential PET-OMat, first guess at the structure, which DFT may not use (48 atoms): 12 s on 4 vCPUs (AMD EPYC).", "The learned potential PET-OMat, screening and relaxations of candidate slabs, 6 runs: from 8 s (at most 96 atoms) to 23 min (at most 200 atoms, 9 faces) on 16 vCPUs (AMD EPYC), summing to 43 min.", "r²SCAN relaxation in a fixed cell, 6 runs (4 k-points, spin-polarised, cell with vacuum): from 93 s (96 atoms, 8 steps) to 6.2 min (240 atoms, 8 steps) on 16 vCPUs (AMD EPYC), summing to 21 min.", "r²SCAN single point, 12 runs (spin-polarised): from 17 s (48 atoms, 30 k-points) to 4.5 min (240 atoms, 4 k-points, cell with vacuum) on 16 vCPUs (AMD EPYC), summing to 18 min.", "r²SCAN single point with band energies, 4 runs (spin-polarised): from 13 s (48 atoms, 18 k-points, bands at 1 k-point) to 6.9 min (192 atoms, 6 k-points, bands at 14 k-points, cell with vacuum) on 16 vCPUs (AMD EPYC), summing to 19 min.", "HSE06 single point with band energies (48 atoms, 18 k-points, bands at 2 k-points, spin-polarised): 2.2 min on 32 vCPUs (AMD EPYC).", "HSE06 single point, 3 runs (spin-polarised, cell with vacuum): from 6.4 min to 7.1 min (both of those: 144 atoms, 2 k-points) on 16 vCPUs (AMD EPYC), summing to 20 min.", "Together these used 33 vCPU-hours.", "These runs were for 3 cuts of its faces together."]}}